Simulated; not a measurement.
{"formula": "Ba2Pd6AuBi", "space_group": "R-3", "property": "Bader charges", "method": {"name": "r²SCAN, with Bader's analysis of the density", "program": "our DFT code", "known_error": "In our tests on over 100 crystals, our DFT code's and VASP's mean charges of an element differed by 0.01 e in the median, and by about 0.3 e at most, in perchlorates, where our DFT code's match a calculation with all the electrons."}, "notes": ["A Bader charge is not an oxidation state: in a salt it's usually smaller, and in an alloy it also counts how the atoms share the space.", "Our own script averages the atoms' charges, and gives any maximum of the density on a bond between two like atoms of a non-metal or metalloid to those atoms.", "Electrons between the atoms, as in an electride, count as an atom's unless the density has a maximum there.", "The values leave out spin–orbit coupling."], "values": {"mean_charges_e": {"Ba": 1.32, "Pd": -0.39, "Au": -0.53, "Bi": 0.21}, "mean_basin_volumes_Å3": {"Ba": 27.7, "Pd": 21.2, "Au": 22.9, "Bi": 27.6}}, "structure": {"cell": {"a": 7.08, "c": 16.123}, "sites": [["Ba", "6c", 0, 0, 0.1972], ["Pd", "18f", 0.0414, 0.2504, 0.6334], ["Au", "3a", 0, 0, 0], ["Bi", "3b", 0, 0, 0.5]], "relaxed_in": "r²SCAN", "starting_structure": "a calculated one from the Alexandria database"}, "ground_state": {"method": "r²SCAN", "program": "our DFT code", "energy_above_hull_meV_per_atom": 78, "magnetic_order": "none"}, "run_times": {"this_property": ["Our DFT code, r²SCAN single point with Bader charges (10 atoms, 432 k-points): 13 s on 16 vCPUs (AMD EPYC)."]}}